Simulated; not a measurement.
{"formula": "K3GeTe3", "space_group": "C2/c", "property": "electric field gradients and quadrupole couplings", "method": {"name": "r²SCAN+rVV10", "program": "dft", "known_error": "In our tests on 74 crystals, 83 quadrupole couplings of various elements lay typically 10% from the measured ones, and within 25% four times in five, though small ones can be far off."}, "notes": ["The gradients are for atoms at rest. Vzz is the tensor's principal value of largest size. A coupling is the size of eQVzz/h, for the isotope's tabulated quadrupole moment Q (Stone, IAEA, INDC(NDS)-0833, 2021). A site's number counts its element's sites in the structure's order.", "Spin–orbit coupling is left out, which can move the gradients at and beside Te. In our tests it moved some heavy elements' by next to nothing, and Bi's in Bi₂Se₃ by over half.", "The remaining notes are on the crystal's structure and ground state.", "The gap in r²SCAN+rVV10 is typically 20 to 30% too narrow, by our tests."], "values": {"sites": {"K1": {"Vzz_1e21_V_per_m2": -1.54, "asymmetry": 0.66, "Vzz_axis": "towards a neighbouring Te", "isotope": "39K", "quadrupole_coupling_size_MHz": 2.25, "highest_NQR_line_MHz": 1.2}, "K2": {"Vzz_1e21_V_per_m2": -2.16, "asymmetry": 0.15, "Vzz_axis": "towards a neighbouring Te", "isotope": "39K", "quadrupole_coupling_size_MHz": 3.15, "highest_NQR_line_MHz": 1.58}, "K3": {"Vzz_1e21_V_per_m2": -1.02, "asymmetry": 0.33, "Vzz_axis": "at 17° to its shortest bond (to Te)", "isotope": "39K", "quadrupole_coupling_size_MHz": 1.49, "highest_NQR_line_MHz": 0.757}, "K4": {"Vzz_1e21_V_per_m2": 1.56, "asymmetry": 0.64, "Vzz_axis": "at 79° to its shortest bond (to Te)", "isotope": "39K", "quadrupole_coupling_size_MHz": 2.27, "highest_NQR_line_MHz": 1.21}, "Ge": {"Vzz_1e21_V_per_m2": -3.29, "asymmetry": 0.4, "isotope": "73Ge", "quadrupole_coupling_size_MHz": 15.6, "highest_NQR_line_MHz": 2.56}, "Te1": {"Vzz_1e21_V_per_m2": 53.0, "asymmetry": 0.06}, "Te2": {"Vzz_1e21_V_per_m2": 52.8, "asymmetry": 0.07}, "Te3": {"Vzz_1e21_V_per_m2": 55.4, "asymmetry": 0.15}}}, "structure": {"cell": {"a": 15.949, "b": 13.439, "c": 9.633, "beta": 95.6}, "sites": [["K", "4e", 0, 0.0929, 0.25], ["K", "4e", 0, 0.3987, 0.25], ["K", "8f", 0.0895, 0.293, 0.6338], ["K", "8f", 0.2284, 0.0167, 0.7121], ["Ge", "8f", 0.1786, 0.2556, 0.042], ["Te", "8f", 0.0847, 0.1153, 0.9324], ["Te", "8f", 0.1116, 0.426, 0.9682], ["Te", "8f", 0.1895, 0.2389, 0.3124]], "relaxed_in": "r²SCAN+rVV10", "starting_structure": "a measured one from the Crystallography Open Database"}, "ground_state": {"method": "r²SCAN+rVV10", "program": "dft", "energy_above_hull_meV_per_atom": 0, "magnetic_order": "none"}, "run_times": {"this_property": ["r²SCAN+rVV10 single point with electric field gradients (28 atoms, 48 k-points): 36 s on 16 vCPUs (AMD EPYC)."]}}